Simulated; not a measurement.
{"formula": "CrV2Te4", "space_group": "C2/m", "property": "plasma frequency and Fermi velocity", "method": {"name": "r²SCAN", "program": "The DFT code and BoltzTraP2 26.3.1", "known_error": "In our tests on 28 metals, its plasma frequencies missed the measured ones by 13% in the median and were mostly too high, most of all in the magnets Fe and FeSn, at 1.7 and 2.6 times the measured."}, "notes": ["BoltzTraP2 interpolated the bands from 914 irreducible k-points. The sums over the Fermi surface are at 300 K, without spin–orbit coupling. The plasma frequency is Drude's, unscreened. All electrons are taken to have one mean free path λ, which isn't calculated. Correlations that make electrons heavier are left out.", "These are the figures of the magnetic order that is given, and can change much with that order.", "The remaining notes are on the crystal's structure and ground state.", "r²SCAN can give a metal moments that are too large, or that the real one lacks, and can choose the wrong order."], "values": {"plasma_frequency_eV": 1.61, "rms_fermi_velocity_1e5_m_per_s": 2.58, "resistivity_times_mean_free_path_1e-16_ohm_m2": 52.1, "lowest_plasma_frequency_eV": 1.33, "highest_plasma_frequency_eV": 1.84, "resistivity_times_mean_free_path_along_best_axis_1e-16_ohm_m2": 43.9, "resistivity_times_mean_free_path_along_worst_axis_1e-16_ohm_m2": 70.8, "spin_polarisation_of_current_percent": 99}, "structure": {"cell": {"a": 14.237, "b": 3.964, "c": 6.804, "beta": 116.13}, "sites": [["Cr", "2a", 0, 0, 0], ["V", "4i", 0.2592, 0, 0.3004], ["Te", "4i", 0.1125, 0, 0.4522], ["Te", "4i", 0.3618, 0, 0.0187]], "relaxed_in": "r²SCAN", "starting_structure": "a calculated one from the Materials Project"}, "ground_state": {"method": "r²SCAN", "program": "dft", "energy_above_hull_meV_per_atom": 18, "magnetic_order": "ferromagnetic"}, "notes_on_the_results": {"notes": ["The plasma frequency is 1.84 eV normal to the bc plane, 1.63 along b and 1.33 along c, with a root mean square of 1.61.", "The resistivity times λ is 43.9 × 10⁻¹⁶ Ω m² at 4° from the normal to the bc plane, 48.2 along b and 70.8 at 4° from c, with a harmonic mean of 52.1.", "The mean plasma frequency is 1.61 eV for the majority spin and 0.12 eV for the minority spin, which add in squares. In these sums the two spins have 0.37 and 0.00 states per eV and atom. With one relaxation time, the current's spin polarisation is 99%, in favour of the majority spin.", "The remaining notes are on the crystal's structure and ground state.", "Another structure of this formula, one from the Materials Project in space group Cm, lies 16 meV per atom below the crystal."]}, "run_times": {"this_property": ["r²SCAN single point with band energies, 6 runs (7 atoms, 512 k-points, spin-polarised): from 25 s (bands at 121 k-points) to 35 s (bands at 457 k-points) on 16 vCPUs (AMD EPYC), summing to 3.0 min.", "BoltzTraP2, band interpolation and Boltzmann transport, 3 runs (7 atoms, 9 bands): from 3 s (121 irreducible k-points) to 5 s (914 irreducible k-points) on 4 vCPUs (AMD EPYC), summing to 12 s.", "Together these used 49 vCPU-minutes."]}}